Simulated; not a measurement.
{"formula": "AlN", "crystal": "AlN", "space_group": "P6_3mc", "property": "how much a point defect lowers the lattice thermal conductivity", "of": {"defect": "Sb on Al's site", "site": "2b (0.3333, 0.6667, 0.0017)", "charge": -2, "unpaired_electrons": 0, "guest's_distance_from_that_site_in_r²SCAN_Å": 0.41, "masses_amu": {"Sb": 121.8, "Al": 27.0}, "1e20_per_cm3_as_percent_of_the_atoms": 0.1}, "series": ["Defects on Al's site in AlN, at a charge of −2, as scatterers of heat", "Sb on Al's site in AlN, at each charge, as a scatterer of heat", "Sb on Al's site in different crystals, at a charge of −2, as a scatterer of heat"], "method": {"programs": "VASP 6.6.1 for the forces, phono3py 4.13 for three-phonon scattering and the Boltzmann equation, FourPhonon 1.3 for four-phonon scattering, and our own scripts for the sum over the three lowest branches, isotope scattering (by Tamura's formula), relaxations, force constants and T-matrix", "steps": ["The defect's spin and starting structure were taken from a separate search of ours in VASP, among several structures. By that search's energies in r²SCAN, set against HSE06's band edges, this is its stable charge for Fermi levels from 4.98 to 5.6 eV above the valence-band top, in a gap of 5.6 eV.", "It was relaxed in r²SCAN in supercells of 72 and 192 sites, and from r²SCAN's structure in HSE06 and in PBEsol in 72, each at that method's own lattice constants, in a uniform background charge. Since one k-point can distort a defect in the small supercell, r²SCAN relaxed it there with 3 symmetric ones, and the force that one alone then leaves was taken out of the other two methods' relaxations. Its distances and stretching constants are given for the large supercell in r²SCAN, and for the small one in the other two.", "In each of those, force constants were calculated for the guest and its first neighbours, and for any far-moved or spin-bearing atoms and their neighbours, by moves of ±0.02 Å, with symmetry used for equivalent atoms. In r²SCAN's small supercell that was done for the nearest 19 atoms, out to about the second neighbours, and every method takes the outer ones' part from there. HSE06 and PBEsol take the change from the small supercell to the large one from r²SCAN. Further out, to about 9 Å, the change in the force constants comes from the defect's strain and the pure crystal's third-order constants.", "Each phonon's rate of scattering is the T-matrix's, which holds to all orders for one defect in an endless crystal (after Mingo and others, 2010). It's averaged over the defect's orientations, multiplied by the concentration, and added to the phonon's other rates. A rate that is given for a frequency is a weighted mean over the phonons within about 12% of it, each scaled to it as the fourth power (or within about 20% and as the square, for the pure crystal's). So near a sharp resonance it can be far from the rate at that very frequency. Mass and bonds interfere, so their separate parts don't add up to the whole. A resonance here is a frequency at which one scattering channel's phase shift rises through an odd multiple of π/2, where that channel scatters as strongly as it can. It may be sharp or very broad, and is counted only if the shift goes on by at least 0.1π before it falls back. The shifts are found with the crystal's spectrum smoothed over about 0.2% of its highest frequency, so a resonance that needs a sharper feature of that spectrum, such as a flat band's edge, isn't counted. In 200 tests on coarser grids of frequencies and wavevectors, 96% gave the same result within 3%. In the others the lowest resonance moved by up to 60%, or was found on only one grid.", "The pure crystal was relaxed in each method, at 0 K and with no thermal expansion. HSE06's was relaxed in r²SCAN with the hybrid's change in the forces and stress added, as found in a supercell of 72 atoms.", "Its harmonic force constants come from moving each atom by ±0.02 Å, in r²SCAN in a supercell of 192 atoms. HSE06's and PBEsol's are those, plus the method's own difference from r²SCAN in 72 atoms. Each supercell has one k-point, away from Γ, and a cutoff of 420 eV. The dipoles' long-range part has VASP's Born charges in PBEsol, and the electronic permittivity in r²SCAN from our DFT code. It's multiplied by 1.01 in HSE06 and 0.92 in PBEsol, as fitted to their distant force constants.", "Its third- and fourth-order constants were fitted to the forces in small, randomly shaken supercells, in r²SCAN and in PBEsol. HSE06 has no fit of its own. It takes r²SCAN's, with the third order multiplied by 0.99, the ratio of the two methods' cubic forces in one shaken supercell.", "The conductivity is the lattice's alone, with three-phonon, four-phonon and natural isotope scattering, and is a mean over directions unless one is named. Relaxation times were summed over a mesh of 10,625 wavevectors, except in the three lowest branches, which our own script summed over 6,000 distinct ones that crowd towards Γ. There the three- and four-phonon rates are interpolated, with the three-phonon ones near Γ calculated on meshes two and four times as fine. For longer waves than were calculated, both are taken to fall as the square of the frequency. What the full solution of the Boltzmann equation adds to the relaxation times' result was taken from a mesh of 2,025 wavevectors, and the tunnelling between branches was added."], "known_error": "This method missed our pass mark against measurements at 300 K. For 11 impurities that give few free carriers, r²SCAN's added thermal resistivity is typically off by a factor of 1.6, either way, where the mark was 1.5. The worst three are off by 2.5 to 3, and the conductivity itself typically by 22%. Of 21 pairs of their samples that differ clearly, 15 are in the right order. A twelfth impurity gave no result. It's much worse for dopants that give free carriers. For five in Si, 3C-SiC and GaN, the measured added resistivity is typically four times r²SCAN's, and can be far more, probably because the carriers' own scattering is left out. So these values aren't those of a crystal with that many free carriers. The change in the force constants is cut off beyond the nearest atoms, in every method alike. Against r²SCAN's own forces for a frozen sound wave, on ten dopants, that put the bonds' part of the scattering off by about 10% in the middle of the acoustic band, and by a typical factor of 1.5 (2.7 at worst) at the lowest frequencies tested, either way. Against published calculations of 12 defects, r²SCAN's added resistivity is within 40% for nine. For three shallow dopants it's about two to four times smaller than theirs, which we haven't explained."}, "results": {"r²SCAN": {"mean_conductivity_at_300_K_without_free_carriers_W_per_m_K": {"pure": 339, "1e17 per cm³": 335, "1e18 per cm³": 309, "1e19 per cm³": 210, "1e20 per cm³": 79.2, "1e21 per cm³": 21.9}, "defects_per_cm3_that_lower_it_by": {"a tenth": 1.2e+18, "half": 1.9e+19}, "with_1e20_defects_per_cm3": {"fall_at_300_K_percent": 77, "added_thermal_resistivity_at_300_K_m_K_per_kW": 9.7, "conductivity_at_300_K_with_part_of_the_scattering_W_per_m_K": {"the change of mass alone": 135, "the change of the bonds alone": 106}, "other_conductivities_W_per_m_K": {"across c, at 300 K": {"pure": 347, "with_defects": 77.3}, "along c, at 300 K": {"pure": 324, "with_defects": 82.9}, "at 200 K": {"pure": 724, "with_defects": 98.9}, "at 400 K": {"pure": 219, "with_defects": 67.7}, "at 600 K": {"pure": 129, "with_defects": 53.3}, "with boundaries that limit free paths to 20 nm, at 300 K": {"pure": 36.8, "with_defects": 23.4}, "with boundaries that limit free paths to 100 nm, at 300 K": {"pure": 103, "with_defects": 40.2}, "with boundaries that limit free paths to 1000 nm, at 300 K": {"pure": 227, "with_defects": 53.4}}, "below_which_half_of_the_heat_is_carried_by_relaxation_times_at_300_K": {"frequency_THz": {"pure": 5.4}, "free_path_nm": {"pure": 280}}, "mean_scattering_rates_of_phonons_at_300_K_per_ns": {"2 THz": {"by_the_defects": 26, "by_their_mass_alone": 2.0, "by_their_bonds_alone": 2.5, "in_the_pure_crystal": 3.2}, "3 THz": {"by_the_defects": 87, "by_their_mass_alone": 18, "by_their_bonds_alone": 33, "in_the_pure_crystal": 7.0}, "4 THz": {"by_the_defects": 310, "by_their_mass_alone": 170, "by_their_bonds_alone": 200, "in_the_pure_crystal": 13}, "6 THz": {"by_the_defects": 190, "by_their_mass_alone": 140, "by_their_bonds_alone": 190, "in_the_pure_crystal": 32}, "8 THz": {"by_the_defects": 200, "by_their_mass_alone": 58, "by_their_bonds_alone": 200, "in_the_pure_crystal": 63}, "12 THz": {"by_the_defects": 200, "by_their_mass_alone": 70, "by_their_bonds_alone": 170, "in_the_pure_crystal": 150}}}, "lowest_resonance": {"frequency_THz": 2.4}, "the_guest's_neighbours": [{"to": "2 N", "distance_Å": 2.17, "stretching_constant_eV_per_Å2": 8.3}, {"to": "1 N", "distance_Å": 2.48, "stretching_constant_eV_per_Å2": 1.9}, {"to": "1 N", "distance_Å": 2.81, "stretching_constant_eV_per_Å2": 1.8}], "Al's_neighbours_in_the_pure_crystal": [{"to": "3 N", "distance_Å": 1.89, "stretching_constant_eV_per_Å2": 9.0}, {"to": "1 N", "distance_Å": 1.9, "stretching_constant_eV_per_Å2": 8.2}], "principal_stiffnesses_against_moving_that_atom_alone_eV_per_Å2": {"Sb": [14.6, 15.4, 15.5], "Al in the pure crystal": [20.8, 23.0, 23.0]}}, "HSE06": {"mean_conductivity_at_300_K_without_free_carriers_W_per_m_K": {"pure": 334, "1e17 per cm³": 330, "1e18 per cm³": 305, "1e19 per cm³": 208, "1e20 per cm³": 78.4, "1e21 per cm³": 21.6}, "defects_per_cm3_that_lower_it_by": {"a tenth": 1.2e+18, "half": 1.9e+19}, "with_1e20_defects_per_cm3": {"fall_at_300_K_percent": 77, "added_thermal_resistivity_at_300_K_m_K_per_kW": 9.8, "conductivity_at_300_K_with_part_of_the_scattering_W_per_m_K": {"the change of mass alone": 134, "the change of the bonds alone": 104}, "other_conductivities_W_per_m_K": {"across c, at 300 K": {"pure": 342, "with_defects": 76.4}, "along c, at 300 K": {"pure": 320, "with_defects": 82.5}, "at 200 K": {"pure": 712, "with_defects": 97.4}, "at 400 K": {"pure": 216, "with_defects": 67.2}, "at 600 K": {"pure": 127, "with_defects": 52.9}, "with boundaries that limit free paths to 20 nm, at 300 K": {"pure": 36.8, "with_defects": 23.4}, "with boundaries that limit free paths to 100 nm, at 300 K": {"pure": 102, "with_defects": 40.0}, "with boundaries that limit free paths to 1000 nm, at 300 K": {"pure": 224, "with_defects": 53.1}}, "below_which_half_of_the_heat_is_carried_by_relaxation_times_at_300_K": {"frequency_THz": {"pure": 5.3}, "free_path_nm": {"pure": 280}}, "mean_scattering_rates_of_phonons_at_300_K_per_ns": {"2 THz": {"by_the_defects": 35, "by_their_mass_alone": 2.1, "by_their_bonds_alone": 2.8, "in_the_pure_crystal": 3.3}, "3 THz": {"by_the_defects": 80, "by_their_mass_alone": 19, "by_their_bonds_alone": 40, "in_the_pure_crystal": 7.1}, "4 THz": {"by_the_defects": 320, "by_their_mass_alone": 180, "by_their_bonds_alone": 180, "in_the_pure_crystal": 14}, "6 THz": {"by_the_defects": 190, "by_their_mass_alone": 140, "by_their_bonds_alone": 190, "in_the_pure_crystal": 32}, "8 THz": {"by_the_defects": 210, "by_their_mass_alone": 59, "by_their_bonds_alone": 200, "in_the_pure_crystal": 65}, "12 THz": {"by_the_defects": 190, "by_their_mass_alone": 70, "by_their_bonds_alone": 170, "in_the_pure_crystal": 150}}}, "lowest_resonance": {"frequency_THz": 2.4}, "the_guest's_neighbours": [{"to": "2 N"}, {"to": "1 N", "distance_Å": 2.51, "stretching_constant_eV_per_Å2": 1.6}, {"to": "1 N", "distance_Å": 2.78, "stretching_constant_eV_per_Å2": 1.9}], "Al's_neighbours_in_the_pure_crystal": [{"to": "3 N", "distance_Å": 1.89, "stretching_constant_eV_per_Å2": 8.8}, {"to": "1 N", "distance_Å": 1.9, "stretching_constant_eV_per_Å2": 7.9}], "principal_stiffnesses_against_moving_that_atom_alone_eV_per_Å2": {"Sb": [15.1, 15.8, 16.3], "Al in the pure crystal": [20.6, 22.8, 22.8]}}, "PBEsol": {"mean_conductivity_at_300_K_without_free_carriers_W_per_m_K": {"pure": 308, "1e17 per cm³": 305, "1e18 per cm³": 282, "1e19 per cm³": 192, "1e20 per cm³": 72.1, "1e21 per cm³": 19.9}, "defects_per_cm3_that_lower_it_by": {"a tenth": 1.2e+18, "half": 1.9e+19}, "with_1e20_defects_per_cm3": {"fall_at_300_K_percent": 77, "added_thermal_resistivity_at_300_K_m_K_per_kW": 11, "conductivity_at_300_K_with_part_of_the_scattering_W_per_m_K": {"the change of mass alone": 125, "the change of the bonds alone": 94.2}, "other_conductivities_W_per_m_K": {"across c, at 300 K": {"pure": 314, "with_defects": 69.8}, "along c, at 300 K": {"pure": 297, "with_defects": 76.6}, "at 200 K": {"pure": 644, "with_defects": 88.0}, "at 400 K": {"pure": 201, "with_defects": 62.0}, "at 600 K": {"pure": 118, "with_defects": 48.9}, "with boundaries that limit free paths to 20 nm, at 300 K": {"pure": 35.5, "with_defects": 22.7}, "with boundaries that limit free paths to 100 nm, at 300 K": {"pure": 97.6, "with_defects": 38.5}, "with boundaries that limit free paths to 1000 nm, at 300 K": {"pure": 211, "with_defects": 50.6}}, "below_which_half_of_the_heat_is_carried_by_relaxation_times_at_300_K": {"frequency_THz": {"pure": 5.2}, "free_path_nm": {"pure": 260}}, "mean_scattering_rates_of_phonons_at_300_K_per_ns": {"2 THz": {"by_the_defects": 150, "by_their_mass_alone": 2.4, "by_their_bonds_alone": 3.7, "in_the_pure_crystal": 3.7}, "3 THz": {"by_the_defects": 95, "by_their_mass_alone": 25, "by_their_bonds_alone": 86, "in_the_pure_crystal": 7.8}, "4 THz": {"by_the_defects": 290, "by_their_mass_alone": 240, "by_their_bonds_alone": 120, "in_the_pure_crystal": 15}, "6 THz": {"by_the_defects": 200, "by_their_mass_alone": 100, "by_their_bonds_alone": 210, "in_the_pure_crystal": 36}, "8 THz": {"by_the_defects": 210, "by_their_mass_alone": 65, "by_their_bonds_alone": 210, "in_the_pure_crystal": 70}, "12 THz": {"by_the_defects": 180, "by_their_mass_alone": 65, "by_their_bonds_alone": 150, "in_the_pure_crystal": 180}}}, "lowest_resonance": {"frequency_THz": 2.2}, "the_guest's_neighbours": [{"to": "2 N"}, {"to": "1 N", "distance_Å": 2.49, "stretching_constant_eV_per_Å2": 1.9}, {"to": "1 N", "distance_Å": 2.76, "stretching_constant_eV_per_Å2": 1.5}], "Al's_neighbours_in_the_pure_crystal": [{"to": "3 N", "distance_Å": 1.89, "stretching_constant_eV_per_Å2": 8.8}, {"to": "1 N", "distance_Å": 1.9, "stretching_constant_eV_per_Å2": 7.9}], "principal_stiffnesses_against_moving_that_atom_alone_eV_per_Å2": {"Sb": [13.4, 14.2, 14.5], "Al in the pure crystal": [19.6, 21.8, 21.8]}}}, "structure": {"host": {"cell_in_Å": {"r²SCAN": {"a": 3.105, "c": 4.976}, "HSE06": {"a": 3.104, "c": 4.975}, "PBEsol": {"a": 3.113, "c": 4.982}}, "sites_in_r²SCAN": [["Al", "2b", 0.3333, 0.6667, 0.0017], ["N", "2b", 0.3333, 0.6667, 0.3833]], "starting_structure": "a measured one from the Crystallography Open Database"}, "the_guest's_place_in_r²SCAN_as_fractions_of_the_cell": [0.446, 0.722, 0.056], "nearby_atoms_in_r²SCAN_in_Å_from_the_guest_with_x_along_a_and_y_in_the_plane_of_a_and_b": [["Sb", 0.0, 0.0, 0.0], ["N", 1.47, -1.2, -1.05], ["N", -0.31, 1.87, -1.05], ["N", -0.24, -0.14, 2.46], ["Al", 2.77, -0.12, -0.23], ["Al", 1.28, 2.46, -0.23], ["N", -2.23, -1.29, -1.12], ["Al", 1.36, -1.04, 2.37], ["Al", -0.22, 1.7, 2.37], ["Al", -1.83, -1.05, 2.3], ["Al", -1.84, 2.55, -0.29], ["Al", 1.28, -2.87, -0.29], ["Al", 1.28, -1.07, -2.87], ["Al", -0.29, 1.65, -2.87], ["N", 2.89, -0.15, 1.7], ["N", 1.31, 2.58, 1.7]]}, "notes": {"on all the methods": ["These values are for this defect alone, spread at random, with no clusters or precipitates. The higher concentrations may be far more than the crystal can dissolve.", "A charged defect comes with free carriers or with other defects that balance its charge, and their own scattering is left out, as is any heat that carriers conduct. For a shallow dopant, the free carriers can scatter more than the dopant does.", "The charge's pull on the ions is included only within the supercell. In 16 tests in r²SCAN, carrying it on to 11 Å by Coulomb's law typically raised the added resistivity by about 10% (from −4 to +21%), so it's probably a little low here, unless other charges screen that pull. The rates at the lowest frequencies typically rose by half, and at most nearly threefold, while some others fell. In 56 more tests it moved the lowest resonance by over 10% in about a tenth, and at most by a factor of two.", "Spin–orbit coupling is left out.", "In r²SCAN, the added resistivity at 1e20 per cm³ changes by 2.4% without the finest mesh of wavevectors, by relaxation times, and by 4.6% if the second neighbours' own force constants come from the strain alone.", "In the small supercell, one k-point leaves a force of up to 0.11 eV/Å in r²SCAN on the structure that was relaxed with several. So the defect feels its periodic images strongly there, and the other methods' differences from r²SCAN are less sure.", "The pure crystal's own force constants and scattering rates were calculated once beforehand, in 203 core-hours, which the runs below leave out.", "VASP prints its BRMIX warning once in a charged cell's first, rough run, since that starts from neutral atoms' density. That one is harmless."]}, "run_times": ["r²SCAN relaxation in VASP, 2 runs (72 to 192 atoms): 578 to 986 s each on 32 vCPUs (AMD EPYC, Intel Xeon).", "r²SCAN relaxation in VASP (72 atoms): 51 s on 16 vCPUs (Intel Xeon).", "r²SCAN force constants in VASP, 2 runs (72 atoms): 260 to 1,869 s each on 16 vCPUs (AMD EPYC, Intel Xeon).", "the change in the force constants, and the supercell's stability, 4 runs: 1 to 2 s each on 4 vCPUs (AMD EPYC, Intel Xeon).", "r²SCAN force constants in VASP, 5 runs (192 atoms): 1,239 to 3,283 s each on 32 vCPUs (AMD EPYC, Intel Xeon).", "the T-matrix, and the Boltzmann equation in phono3py, 3 runs: 185 to 249 s each on 16 vCPUs (AMD EPYC, Intel Xeon).", "the scattering's phase shifts, for any resonances, 3 runs: 62 to 69 s each on 16 vCPUs (AMD EPYC).", "HSE06 relaxation in VASP (72 atoms): 274 s on 16 vCPUs (Intel Xeon).", "HSE06 force constants in VASP, 2 runs (72 atoms): 1,924 to 3,254 s each on 16 vCPUs (AMD EPYC, Intel Xeon).", "PBEsol relaxation in VASP (72 atoms): 69 s on 16 vCPUs (Intel Xeon).", "PBEsol force constants in VASP (72 atoms): 942 s on 16 vCPUs (Intel Xeon)."]}